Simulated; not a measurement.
{"formula": "La3Y2Sb3", "space_group": "P6_3/mcm", "property": "altermagnetism and spin splitting", "method": {"name": "r²SCAN+rVV10", "program": "dft", "known_error": "Its classing of a given order agreed with a second analysis for all 137 antiferromagnets in our tests, so it is as sure as the calculated order and structure."}, "notes": ["The values leave out spin–orbit coupling."], "caution": "The crystal's structure or ground state is in some doubt; see the notes after the results.", "structure": {"cell": {"a": 9.301, "c": 6.542}, "sites": [["La", "6g", 0.2507, 0, 0.25], ["Y", "4d", "1/3", "2/3", 0], ["Sb", "6g", 0.6068, 0, 0.25]], "relaxed_in": "r²SCAN+rVV10", "starting_structure": "a calculated one from the Alexandria database"}, "values": {"is_altermagnet": false, "largest_spin_moment_within_a_sphere_μB": 0.33}, "ground_state": {"method": "r²SCAN+rVV10", "program": "dft", "energy_above_hull_meV_per_atom": 33, "magnetic_order": "antiferromagnetic", "kind_of_order_is_decided_in_this_method": false}, "notes_on_the_results": {"notes": ["In the calculated order, spins are parallel out to 3.27 Å, and opposed in 1/3 of the Y–Y pairs at 5.37 Å and in 1/3 at 6.29 Å. The real crystal's pattern can be another.", "It isn't an altermagnet, since a translation takes one spin's atoms to the other's, which makes the two spins' bands the same at every k-point. None of the orders that were searched is one.", "The remaining notes are on the crystal's structure and ground state.", "The magnetic order is undecided, since the lowest states are too close to rank with confidence. DFT often gives a metal weak moments that the real one lacks, so this one's may not be real."]}}